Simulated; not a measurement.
{"material": "amorphous Si₆₅Zn₁₇Al₁₀B₈ oxide", "family": "silicate glasses and oxynitrides", "design": {"base": "Si", "second": "Al", "second_percent": 10, "third": "Zn", "third_percent": 17, "fourth": "B", "fourth_percent": 8, "nitrogen": 0}, "nominal_atomic_percent": {"Al": 3.65, "B": 2.92, "O": 63.5, "Si": 23.72, "Zn": 6.2}, "method": "One cell of this glass, which learned potentials quenched from the melt and DFT then relaxed. One cell's values scatter about the glass's. Springs kept the hot anions from pairing. So fast a quench leaves more disorder than a real glass has, and the composition may really crystallise or unmix. VASP then calculated the cells in r²SCAN+rVV10 at one k-point, without spin. A cell counts as relaxed if no force is over 0.15 eV/Å. A learned potential proposes how the ions follow a strain or a field, and directions in which it slides are pinned. That can leave one cell's modulus a fifth too high. The moduli are Voigt's averages, an upper bound. Neighbours are counted within 1.32 times the cation's usual distance to its three nearest anions, and their means are over the cations. The mean bond length averages each kind of bond's median. The formation energy is from the elements' crystals and molecules, whose runs had their own cutoff and k-meshes, with no correction. The electrons' responses are plain r²SCAN's. The spectrum is of independent electrons on a finer mesh, with the empty bands raised by HSE06's shift. Tauc's line is fitted where α is 30,000 to 200,000 per cm, and no gap is given where it ends well below the cells' lowest transitions. The index is at 633 nm, from ε∞ in a finite field, with that spectrum's dispersion.", "check_against_measurements": {"summary": "Against measurements on dense films and bulk glasses of oxides and oxynitrides, this method's mean error, and its root-mean-square error in a change, were: density 1% low and 5% (45 cases); Young's modulus 18% low and 21% (29 cases); index 1% high and 3% (34 cases); dielectric constant κ 3% low and 37% (76 cases); Tauc gap 13% low and 23% (31 cases, and 1 with no value). Over amorphous materials of all sorts, they were 1% high and 2% for 50 bond lengths, and 1% high and 13% for 53 coordination numbers. No formation energy or thermal conductivity was compared.", "properties": {"density": {"bar": "met", "least_change_taken_as_resolved": "12%"}, "Young's modulus": {"bar": "missed, with an error in a change of 21% (23% among films), against a bar of 11% and 64% for predicting no change", "least_change_taken_as_resolved": "26%"}, "refractive index": {"bar": "missed, with an error in a change of 4.1% among films, against a bar of 3.5% and 19% for predicting no change", "least_change_taken_as_resolved": "7%"}, "dielectric constant κ": {"bar": "missed, with an error in a change of 37% (45% among films), against a bar of 15% and 90% for predicting no change", "least_change_taken_as_resolved": "57%"}, "Tauc gap": {"bar": "missed, with an error in a change of 23%, against a bar of 9% and 39% for predicting no change", "least_change_taken_as_resolved": "26%"}, "mean bond length": {"bar": "missed, with an error in a change of 2.7% among films, against a bar of 2% and 22% for predicting no change", "least_change_taken_as_resolved": "4%"}, "mean coordination number": {"bar": "missed, with an error in a change of 13% (15% among films), against a bar of 10% and 69% for predicting no change", "least_change_taken_as_resolved": "17%"}}}, "atoms_in_the_cell": {"Al": 5, "B": 3, "O": 64, "Si": 23, "Zn": 6}, "density_g_per_cm3": 2.782, "youngs_modulus_gpa": 67.18, "mean_coordination": 3.892, "mean_bond_length_angstrom": 1.691, "formation_energy_ev_per_atom": -2.782, "static_dielectric_constant": 5.477, "refractive_index": 1.563, "tauc_gap_ev": 5.138, "bulk_modulus_gpa": 44.517, "shear_modulus_gpa": 26.904, "electronic_dielectric_constant": 2.413, "hse06_gap_between_levels_at_gamma_ev": 5.236, "failures": [], "structure_from_the_learned_potential": {"cubic_cell_side_angstrom": 11.069, "positions_angstrom": {"Al": [[8.255, 8.658, 5.586], [0.423, 5.733, 5.868], [6.395, 6.973, 4.0], [7.807, 1.261, 8.174], [0.977, 11.057, 6.15]], "B": [[10.709, 8.049, 4.629], [7.562, 7.051, 10.06], [3.794, 11.058, 6.367]], "O": [[9.021, 1.942, 7.172], [0.933, 9.318, 0.584], [3.893, 10.996, 7.754], [9.784, 5.484, 5.579], [7.178, 7.295, 5.63], [3.621, 3.469, 8.253], [7.239, 5.72, 9.986], [8.027, 5.175, 1.323], [5.595, 5.764, 1.005], [6.991, 0.953, 0.41], [2.014, 9.915, 9.282], [7.704, 7.343, 2.851], [4.96, 0.014, 5.638], [0.62, 9.535, 6.889], [10.073, 6.635, 1.639], [10.43, 0.35, 5.328], [0.16, 0.332, 10.159], [1.923, 6.727, 9.149], [3.451, 4.281, 3.267], [10.894, 4.086, 0.776], [10.642, 8.996, 9.309], [2.628, 0.043, 5.719], [9.869, 2.624, 9.903], [3.038, 6.801, 3.809], [3.229, 4.734, 0.315], [7.924, 3.837, 4.601], [1.338, 3.14, 9.737], [10.739, 5.219, 9.587], [8.72, 0.264, 9.385], [4.413, 6.603, 9.945], [10.938, 7.051, 7.588], [8.034, 7.597, 0.176], [1.472, 4.885, 4.822], [10.333, 2.956, 5.127], [5.634, 5.488, 4.199], [4.529, 1.613, 10.96], [3.767, 5.999, 7.395], [0.609, 7.368, 4.99], [2.64, 0.136, 1.037], [5.141, 10.673, 1.738], [7.176, 9.857, 4.916], [8.158, 10.591, 2.48], [10.021, 4.514, 3.131], [5.593, 2.911, 3.725], [9.491, 1.018, 0.858], [6.499, 1.929, 9.058], [2.7, 9.182, 2.71], [7.867, 2.106, 2.659], [4.394, 10.207, 10.27], [0.587, 10.68, 2.835], [1.28, 5.585, 2.307], [3.856, 8.452, 8.259], [6.38, 3.461, 0.075], [9.136, 8.907, 7.109], [0.65, 1.607, 6.97], [7.168, 1.369, 5.128], [3.594, 7.277, 1.28], [7.107, 10.927, 7.307], [6.022, 4.749, 7.579], [5.192, 8.182, 3.344], [9.648, 8.724, 4.407], [4.224, 3.904, 5.778], [0.999, 4.898, 7.363], [7.396, 7.771, 8.901]], "Si": [[4.473, 4.49, 7.279], [6.797, 4.966, 0.308], [7.123, 2.561, 4.022], [6.109, 1.986, 10.597], [10.249, 1.771, 6.184], [8.451, 6.744, 1.553], [3.648, 7.884, 2.782], [3.489, 6.93, 8.678], [8.062, 0.896, 1.61], [6.557, 0.02, 5.774], [4.201, 0.066, 0.565], [0.65, 5.946, 8.547], [4.729, 4.182, 4.252], [0.69, 9.877, 10.166], [3.573, 9.912, 8.908], [9.818, 1.057, 10.344], [10.654, 8.669, 7.706], [9.49, 4.239, 4.611], [1.686, 10.116, 1.843], [10.839, 5.205, 1.941], [11.019, 3.745, 10.287], [4.112, 6.033, 0.387], [2.288, 5.372, 3.552]], "Zn": [[8.014, 9.573, 8.688], [6.364, 9.726, 2.802], [3.251, 3.295, 10.231], [6.805, 6.391, 7.326], [9.907, 10.71, 3.431], [1.747, 3.047, 7.759]]}}, "structure_relaxed_by_dft": {"cubic_cell_side_angstrom": 10.999, "positions_angstrom": {"Al": [[8.219, 8.54, 5.515], [0.419, 5.731, 5.879], [6.322, 6.916, 3.995], [7.727, 1.272, 8.117], [0.96, 0.013, 6.069]], "B": [[10.683, 7.999, 4.541], [7.512, 7.014, 9.995], [3.751, 10.999, 6.268]], "O": [[8.934, 1.984, 7.136], [0.862, 9.265, 0.618], [3.816, 10.945, 7.664], [9.7, 5.485, 5.607], [7.116, 7.204, 5.606], [3.62, 3.4, 8.22], [7.21, 5.673, 9.938], [7.99, 5.181, 1.351], [5.558, 5.739, 1.031], [6.945, 0.925, 0.403], [2.021, 9.768, 9.249], [7.628, 7.355, 2.853], [4.935, 10.989, 5.566], [0.638, 9.497, 6.829], [10.015, 6.67, 1.633], [10.313, 0.357, 5.308], [0.185, 0.331, 10.032], [1.96, 6.69, 9.101], [3.389, 4.205, 3.237], [10.781, 4.077, 0.801], [10.566, 8.908, 9.244], [2.597, 0.084, 5.6], [9.784, 2.627, 9.839], [3.03, 6.732, 3.811], [3.191, 4.74, 0.304], [7.847, 3.828, 4.589], [1.322, 3.131, 9.704], [10.664, 5.225, 9.55], [8.662, 0.269, 9.298], [4.439, 6.59, 9.884], [10.944, 7.001, 7.498], [7.959, 7.589, 0.178], [1.427, 4.849, 4.814], [10.26, 2.959, 5.082], [5.58, 5.417, 4.122], [4.478, 1.62, 10.921], [3.786, 5.921, 7.344], [0.646, 7.333, 4.941], [2.6, 0.113, 1.024], [5.101, 10.571, 1.723], [7.149, 9.757, 4.873], [8.106, 10.507, 2.456], [9.925, 4.586, 3.147], [5.557, 2.847, 3.651], [9.463, 0.974, 0.831], [6.414, 1.922, 8.999], [2.633, 9.12, 2.747], [7.876, 2.097, 2.632], [4.39, 10.167, 10.173], [0.564, 10.641, 2.876], [1.268, 5.584, 2.295], [3.885, 8.401, 8.15], [6.36, 3.431, 0.122], [9.095, 8.815, 7.03], [0.631, 1.602, 6.927], [7.147, 1.338, 5.07], [3.57, 7.281, 1.273], [7.057, 10.853, 7.256], [6.035, 4.647, 7.528], [5.138, 8.137, 3.363], [9.605, 8.649, 4.331], [4.213, 3.822, 5.733], [1.01, 4.84, 7.343], [7.356, 7.71, 8.819]], "Si": [[4.48, 4.404, 7.233], [6.763, 4.939, 0.339], [7.092, 2.54, 3.979], [6.06, 1.973, 10.545], [10.159, 1.787, 6.151], [8.391, 6.761, 1.559], [3.607, 7.842, 2.794], [3.52, 6.887, 8.603], [8.036, 0.879, 1.585], [6.525, 10.995, 5.715], [4.161, 0.054, 0.558], [0.682, 5.907, 8.515], [4.686, 4.107, 4.197], [0.681, 9.792, 10.107], [3.562, 9.847, 8.818], [9.772, 1.05, 10.245], [10.608, 8.613, 7.636], [9.406, 4.254, 4.616], [1.64, 10.06, 1.865], [10.753, 5.223, 1.939], [10.93, 3.742, 10.243], [4.09, 6.03, 0.389], [2.254, 5.32, 3.547]], "Zn": [[7.959, 9.516, 8.607], [6.336, 9.634, 2.784], [3.235, 3.262, 10.198], [6.813, 6.307, 7.329], [9.806, 10.663, 3.455], [1.746, 3.001, 7.723]]}}, "run_times": ["melt and quench on the learned potential PET-MAD-S 1.6 (with VASP's single points, to correct its pressure), 6 runs (99 to 101 atoms): 5,800 to 11,271 s each on 4 vCPUs (AMD EPYC).", "r²SCAN+rVV10 relaxation in VASP, 6 runs (99 to 101 atoms): 873 to 1,822 s each on 16 vCPUs (AMD EPYC).", "r²SCAN response to a field in VASP, 4 runs (99 to 101 atoms): 1,206 to 2,672 s each on 16 vCPUs (AMD EPYC).", "r²SCAN response to a field in VASP (again, by damped steps, as the Born charges had missed their sum rule) (99 atoms): 1,963 s on 16 vCPUs (AMD EPYC).", "r²SCAN+rVV10 force constants in VASP, 4 runs (99 to 101 atoms): 1,097 to 2,436 s each on 16 vCPUs (AMD EPYC).", "r²SCAN+rVV10 elastic constants in VASP, 6 runs (99 to 101 atoms): 1,746 to 3,073 s each on 16 vCPUs (AMD EPYC).", "HSE06 levels in VASP, 4 runs (99 to 101 atoms): 173 to 394 s each on 16 vCPUs (AMD EPYC).", "r²SCAN optical spectrum in VASP, 4 runs (99 to 101 atoms): 478 to 898 s each on 16 vCPUs (AMD EPYC)."]}